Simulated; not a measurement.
{"material": "amorphous SiO₂/largely crystalline HfO₂ with an oxide layer of Li, at 3.6×10¹⁴ cations/cm²", "family": "thinner and thicker dipole layers between amorphous silica and largely crystalline hafnia", "design": {"dopant": "Li", "codopant": null, "share": 50, "cations": 4}, "added_cations_1e14_per_cm2": {"Li": 3.63}, "method": "Learned potentials made this structure. NEP89 quenched the two films, and PET-MAD relaxed them, and then, with every mass set to 25 u, melted the middle of the stack at 5000 K, held it at 3200 K for 4.5 ps, cooled it to 1400 K in 9 ps and then to 100 K, and relaxed it. r²SCAN at 500 eV (PAW, Γ point, dipole correction) then relaxed it for up to 12 steps, towards 0.12 eV/Å. Atoms tagged 0 stayed where the potentials put them, and those tagged 2 moved as one body. The undoped stacks' and crystalline oxides' values were calculated beforehand in the DFT code, with the same PAW files. A threshold shift is the vacuum step of a blank, which is the same stack with a layer of HfO₂, less this stack's. The blank's layer has as many cations as this one. What HSE06 adds to the blank is taken from a blank with eight. No cell was tested for whether bonds still join the silica to the hafnia.", "check_against_measurements": "At this dose the method failed its check. With La, Al and Y, mean shifts from the blank were 0.165 V off, where predicting no shift gives 0.166, though the three came out in the measured order. From the stack with no layer, which wasn't the check's zero, they were 0.05 V off. The measured values were interpolated or scaled from other doses, and the other elements and quantities are unchecked at this one. No measured shift was compared for Li.", "limits": "There is no silicon channel, gate metal or fixed charge, and the layer was put at the interface by hand. The potentials have no explicit long-range electrostatics. PET-MAD's energies favour large dipoles more than r²SCAN's do, so it probably exaggerates differences between layers. The slab's free faces can set its gap. The melt's height is fixed by an assumed volume for each oxide, which the added thickness mostly repeats.", "note": "This is one small glass. Its step scatters from glass to glass by 0.6 to 1.2 V, depending on the layer, so only the mean of many is a prediction. A state's shares are as the DFT code divides it among the atoms, and another division would give other shares.", "zero_of_the_shifts": "The blank only adds HfO₂ to HfO₂, which should shift nothing, yet its vacuum step lies 0.21 ± 0.05 V from that of the stack with no layer, for an unknown cause. So the zero of these shifts is unsure by about that much, and those from the blank were mostly more negative than the measured ones.", "threshold_shift_of_all_cells_V": {"mean": -0.721, "standard_error": 0.085, "cells": 127, "mean_from_the_stack_with_no_layer": -0.509}, "r2SCAN": {"vacuum_step_hafnia_less_silica_eV": 0.557, "slab_gap_eV": 3.63, "highest_filled_state_shares": {"O": 0.95, "Si": 0.0, "Hf": 0.05, "Li": 0.0}, "lowest_empty_state_shares": {"O": 0.71, "Si": 0.25, "Hf": 0.01, "Li": 0.03}, "threshold_shift_V": -2.432, "largest_force_left_eV_per_angstrom": 0.115, "dopants": {"Li": {"effective_coordination_number": 3.89, "oxygen_bond_angstrom": 2.01, "share_of_its_oxygens_on_Si": 0.67, "share_of_its_oxygens_on_Hf": 0.72}}, "Si_O_Si_bridges": 40, "oxygens_on_one_Si": 16, "O_O_bonds": 0}, "structure_from_the_learned_potentials": {"cell_angstrom": [10.5, 10.5, 27.0], "elements": "O Si Si Si O O O Si O O O Si Si O Si O Si Si Si O Si O O Si O O O Si Si O O O O O Si O O Si O O Si O O O O Si O O Si O O O O Si O Si O O O Si Si O O Si O O O O O O O O Hf O O Hf O O O O Hf O O Hf Hf O Hf O O O Hf O Hf O O O O O Hf O Hf O O O Hf O O Hf O O Hf Hf O O Hf O O O O Hf Hf O O O O Hf O Hf O O Hf O O O Hf O O O Hf O Hf O O Hf O Li Li O Li Li", "tags": "111000111110010001101110010110011100010110000011001010110000011100100001212122111212211222111112212121112212111121222211221111222212112222221121111111", "positions_angstrom": [[3.98, 7.292, 16.529], [4.106, 2.583, 11.244], [6.702, 6.947, 9.127], [1.159, 3.825, 5.96], [6.919, 7.622, 5.976], [6.469, 1.469, 6.198], [9.976, 4.406, 9.945], [8.39, 4.431, 10.37], [1.645, 10.375, 10.404], [7.295, 0.589, 10.848], [3.428, 8.951, 11.265], [8.874, 3.632, 6.286], [10.361, 4.846, 8.461], [7.28, 10.167, 16.074], [3.841, 4.795, 5.764], [1.033, 4.197, 7.547], [7.846, 0.888, 6.875], [8.258, 1.398, 9.849], [3.259, 10.198, 10.222], [4.77, 3.497, 5.365], [9.449, 4.22, 13.164], [9.797, 0.957, 10.001], [6.309, 1.418, 18.01], [8.081, 8.376, 6.86], [1.217, 0.791, 8.197], [8.382, 4.582, 11.958], [1.856, 8.238, 7.378], [3.665, 0.774, 16.104], [0.455, 0.015, 9.361], [8.982, 2.022, 6.579], [10.392, 9.069, 8.83], [2.833, 2.808, 12.25], [6.109, 7.821, 10.36], [9.87, 5.652, 13.879], [2.26, 1.358, 7.095], [3.602, 4.779, 7.363], [3.718, 9.927, 8.588], [7.119, 10.38, 12.306], [2.317, 4.683, 5.172], [7.88, 2.953, 9.909], [6.279, 10.422, 17.327], [7.567, 8.204, 8.419], [1.594, 2.268, 5.946], [10.159, 4.002, 5.334], [4.715, 6.122, 5.443], [6.066, 3.047, 6.248], [2.149, 2.936, 15.032], [5.272, 2.881, 12.348], [0.318, 7.854, 7.854], [0.245, 6.421, 8.627], [4.069, 1.066, 10.586], [8.157, 9.908, 6.319], [5.652, 9.67, 12.261], [4.162, 3.597, 8.306], [10.328, 0.673, 13.614], [6.323, 8.174, 11.969], [7.372, 3.883, 5.724], [3.384, 2.216, 7.907], [7.768, 0.681, 8.461], [3.17, 9.232, 7.211], [5.41, 7.195, 6.452], [4.122, 3.64, 9.936], [7.52, 5.656, 9.677], [2.695, 9.084, 12.786], [5.585, 6.609, 7.968], [2.811, 0.039, 6.318], [4.123, 1.26, 14.671], [9.612, 7.793, 6.733], [8.996, 4.578, 7.608], [4.389, 8.449, 6.521], [5.712, 3.369, 7.82], [7.85, 8.872, 12.16], [4.192, 0.012, 21.399], [5.914, 6.99, 12.888], [5.664, 0.013, 20.014], [3.937, 6.133, 18.025], [2.9, 8.77, 21.772], [8.185, 7.011, 19.82], [7.489, 0.862, 13.489], [9.115, 8.711, 14.874], [1.4, 1.84, 13.437], [8.188, 3.512, 19.821], [1.109, 7.392, 15.779], [4.192, 3.512, 21.402], [6.776, 5.265, 20.306], [6.607, 7.113, 15.616], [4.828, 6.946, 14.63], [5.66, 7.014, 20.012], [0.093, 1.762, 21.822], [0.093, 8.764, 21.825], [0.64, 10.487, 17.587], [0.152, 3.293, 12.719], [1.97, 3.422, 17.085], [9.87, 0.89, 16.417], [1.732, 5.504, 18.141], [2.939, 0.013, 19.814], [5.34, 8.761, 21.828], [1.605, 8.682, 18.206], [9.444, 3.512, 21.403], [5.737, 5.261, 18.212], [1.526, 5.267, 20.3], [6.67, 9.005, 18.112], [1.291, 8.199, 12.844], [3.993, 5.267, 14.165], [1.53, 1.764, 20.299], [0.408, 7.016, 20.009], [9.698, 8.843, 17.584], [6.78, 1.762, 20.308], [0.129, 3.965, 16.611], [1.337, 1.791, 18.197], [7.903, 8.143, 16.624], [8.885, 4.51, 16.093], [5.664, 3.514, 20.015], [7.593, 3.675, 17.158], [1.528, 8.765, 20.298], [0.413, 0.014, 20.009], [0.091, 5.264, 21.825], [5.338, 5.264, 21.828], [9.112, 6.438, 16.786], [8.936, 0.247, 14.848], [9.442, 7.013, 21.402], [8.19, 0.006, 19.822], [5.725, 3.343, 15.278], [2.214, 0.007, 16.231], [3.756, 2.014, 17.19], [0.056, 7.495, 14.16], [2.937, 3.515, 19.818], [9.447, 0.01, 21.401], [8.151, 5.265, 21.776], [8.153, 1.765, 21.777], [0.385, 7.149, 17.629], [2.897, 5.269, 21.771], [3.594, 8.431, 13.987], [3.733, 4.461, 16.945], [6.778, 8.763, 20.305], [2.933, 7.022, 19.816], [0.412, 3.515, 20.01], [2.901, 1.766, 21.771], [4.189, 7.015, 21.4], [5.341, 1.762, 21.828], [5.623, 3.4, 17.248], [2.358, 0.132, 12.993], [8.151, 8.762, 21.778], [4.121, 3.299, 14.094], [4.72, 10.214, 16.846], [2.729, 8.587, 15.946], [6.647, 9.724, 9.451], [8.536, 3.539, 14.332], [4.153, 0.665, 18.571], [6.88, 2.726, 13.72]]}, "structure_after_r2SCAN": {"cell_angstrom": [10.5, 10.5, 27.0], "elements": "O Si Si Si O O O Si O O O Si Si O Si O Si Si Si O Si O O Si O O O Si Si O O O O O Si O O Si O O Si O O O O Si O O Si O O O O Si O Si O O O Si Si O O Si O O O O O O O O Hf O O Hf O O O O Hf O O Hf Hf O Hf O O O Hf O Hf O O O O O Hf O Hf O O O Hf O O Hf O O Hf Hf O O Hf O O O O Hf Hf O O O O Hf O Hf O O Hf O O O Hf O O O Hf O Hf O O Hf O Li Li O Li Li", "tags": "111000111110010001101110010110011100010110000011001010110000011100100001212122111212211222111112212121112212111121222211221111222212112222221121111111", "positions_angstrom": [[4.101, 7.058, 16.438], [4.123, 2.516, 11.211], [6.704, 6.944, 9.124], [1.159, 3.825, 5.96], [6.919, 7.622, 5.976], [6.469, 1.469, 6.198], [9.978, 4.395, 9.935], [8.389, 4.414, 10.356], [1.658, 10.372, 10.401], [7.26, 0.593, 10.835], [3.445, 8.861, 11.187], [8.874, 3.632, 6.286], [10.361, 4.846, 8.461], [7.388, 9.914, 15.93], [3.841, 4.795, 5.764], [1.033, 4.197, 7.547], [7.846, 0.888, 6.875], [8.25, 1.388, 9.854], [3.27, 10.157, 10.222], [4.77, 3.497, 5.365], [9.484, 4.047, 13.089], [9.79, 0.946, 9.995], [6.4, 1.146, 17.868], [8.081, 8.376, 6.86], [1.217, 0.791, 8.197], [8.389, 4.515, 11.94], [1.856, 8.238, 7.378], [3.756, 0.533, 15.978], [0.46, 0.013, 9.369], [8.982, 2.022, 6.579], [10.392, 9.069, 8.83], [2.834, 2.662, 12.191], [6.086, 7.834, 10.316], [9.974, 5.435, 13.819], [2.26, 1.358, 7.095], [3.602, 4.779, 7.363], [3.718, 9.927, 8.588], [7.09, 10.344, 12.276], [2.317, 4.683, 5.172], [7.884, 2.946, 9.858], [6.375, 10.159, 17.177], [7.567, 8.204, 8.419], [1.594, 2.268, 5.946], [10.159, 4.002, 5.334], [4.715, 6.122, 5.443], [6.066, 3.047, 6.248], [2.179, 2.702, 14.941], [5.294, 2.791, 12.296], [0.318, 7.854, 7.854], [0.245, 6.421, 8.627], [4.114, 1.007, 10.543], [8.157, 9.908, 6.319], [5.633, 9.616, 12.242], [4.162, 3.597, 8.306], [10.324, 0.484, 13.371], [6.327, 8.135, 11.932], [7.372, 3.883, 5.724], [3.384, 2.216, 7.907], [7.768, 0.681, 8.461], [3.17, 9.232, 7.211], [5.41, 7.195, 6.452], [4.122, 3.612, 9.929], [7.532, 5.659, 9.672], [2.752, 8.921, 12.736], [5.585, 6.609, 7.968], [2.811, 0.039, 6.318], [4.233, 1.069, 14.568], [9.612, 7.793, 6.733], [8.996, 4.578, 7.608], [4.389, 8.449, 6.521], [5.712, 3.369, 7.82], [7.846, 8.854, 12.089], [4.28, -0.257, 21.259], [5.972, 6.891, 12.786], [5.753, -0.256, 19.874], [4.018, 5.868, 17.904], [2.988, 8.501, 21.631], [8.273, 6.743, 19.68], [7.505, 0.766, 13.478], [9.231, 8.456, 14.732], [1.401, 1.664, 13.337], [8.276, 3.244, 19.681], [1.224, 7.149, 15.68], [4.28, 3.244, 21.262], [6.864, 4.997, 20.165], [6.726, 6.851, 15.474], [4.911, 6.759, 14.54], [5.748, 6.745, 19.872], [0.181, 1.493, 21.682], [0.181, 8.495, 21.684], [0.73, 10.229, 17.452], [0.153, 3.115, 12.576], [2.037, 3.18, 17.016], [10.016, 0.607, 16.201], [1.814, 5.236, 18.004], [3.027, -0.255, 19.673], [5.428, 8.493, 21.687], [1.704, 8.424, 18.059], [9.532, 3.244, 21.262], [5.812, 5.002, 18.084], [1.614, 4.998, 20.16], [6.762, 8.744, 17.959], [1.372, 8.009, 12.736], [4.065, 5.097, 14.076], [1.618, 1.496, 20.158], [0.496, 6.747, 19.869], [9.793, 8.587, 17.455], [6.868, 1.494, 20.167], [0.192, 3.7, 16.522], [1.401, 1.524, 18.063], [8.012, 7.894, 16.493], [8.961, 4.272, 16.013], [5.752, 3.245, 19.875], [7.669, 3.414, 17.054], [1.617, 8.496, 20.157], [0.501, -0.254, 19.868], [0.179, 4.995, 21.684], [5.426, 4.995, 21.688], [9.209, 6.192, 16.696], [9.02, -0.012, 14.683], [9.53, 6.745, 21.261], [8.278, -0.262, 19.681], [5.786, 3.158, 15.188], [2.31, -0.24, 16.103], [3.832, 1.757, 17.087], [0.189, 7.255, 14.074], [3.025, 3.246, 19.677], [9.535, -0.258, 21.261], [8.239, 4.997, 21.635], [8.241, 1.496, 21.636], [0.474, 6.892, 17.53], [2.985, 5.0, 21.631], [3.68, 8.256, 13.9], [3.809, 4.207, 16.802], [6.866, 8.494, 20.165], [3.021, 6.754, 19.675], [0.5, 3.247, 19.869], [2.989, 1.497, 21.63], [4.277, 6.746, 21.26], [5.429, 1.494, 21.687], [5.706, 3.144, 17.158], [2.406, -0.039, 12.972], [8.239, 8.494, 21.638], [4.147, 3.12, 14.07], [4.82, 9.96, 16.689], [2.819, 8.354, 15.938], [6.599, 9.731, 9.462], [8.589, 3.345, 14.245], [4.258, 0.371, 18.444], [6.909, 2.585, 13.719]]}, "run_times": ["melt and quench of 2 cells with the learned potential PET-MAD, 64 runs (150 atoms): 2,123 to 4,184 s each on 4 vCPUs (AMD EPYC, Intel Xeon).", "r²SCAN relaxation, 127 runs (150 atoms): 63 to 584 s each on 16 vCPUs (AMD EPYC, Intel Xeon).", "HSE06 single point, 4 runs (150 atoms): 293 to 664 s each on 16 vCPUs (AMD EPYC)."]}